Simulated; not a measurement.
{"formula": "Hf6Rh7Al16", "space_group": "Fm-3m", "property": "vacancy", "of": {"defect": "Al vacancy", "site": ["Al", "32f", 0.3369, 0.3369, 0.3369], "charge": 0}, "method": {"name": "r²SCAN supercell, relaxed in a fixed cell", "program": "dft", "known_error": "In 25 pure metals the vacancy's energy was 0.3 eV from the measured one on average and up to 1.1 eV off; no alloy or metallic compound was checked, and of magnetic compounds only two oxides, whose O vacancies were 0.3 and 0.9 eV too high."}, "notes": ["It is in a supercell of 58 atoms that repeats every 8.6 Å.", "In the compound the chemical potential of Al is at most its element's, and wherever it is lower, the vacancy costs less by as much.", "An element's sites are numbered in the order in which the structure lists them.", "The values leave out spin–orbit coupling."], "structure": {"cell": {"a": 12.216}, "sites": [["Hf", "24e", 0.3137, 0, 0], ["Rh", "4a", 0, 0, 0], ["Rh", "24d", 0, 0.25, 0.25], ["Al", "32f", 0.1195, 0.1195, 0.1195], ["Al", "32f", 0.3369, 0.3369, 0.3369]], "relaxed_in": "r²SCAN", "starting_structure": "a calculated one from the Materials Project"}, "values": {"formation_energy_with_its_atom_put_in_its_element_eV": 2.51, "the_same_with_no_atom_moved_eV": 2.83, "element_as": "fcc Al (space group Fm-3m)", "change_of_net_moment_muB": 0.0}, "ground_state": {"method": "r²SCAN", "program": "dft", "energy_above_hull_meV_per_atom": 0, "magnetic_order": "none"}, "notes_on_the_results": {"notes": ["Of the sites that DFT relaxed, the cheapest is Al2.", "Relaxing moves the nearest atoms: 3 Rh by 0.11 to 0.21 Å inwards; 3 Al by 0.02 Å inwards on average; 3 Hf by 0.01 Å outwards on average.", "A learned potential (PET-OMat) gave DFT its first guesses, and found no other low minimum by pushing the atoms around this vacancy. Also relaxed: Al1 from a pushed guess, 0.04 eV higher (its largest move is Rh's 2.42 Å and its shortest new contact is Al–Rh at 2.71 Å); Al1 from its first guess, 0.52 eV higher (its largest move is Rh's 0.12 Å). Part of that comparison is only on the relaxation's coarser k-points."]}, "run_times": {"this_property": ["The learned potential PET-OMat, relaxations of a supercell with a vacancy (57 atoms, 2 defect positions): 58 s on 16 vCPUs (AMD EPYC).", "r²SCAN relaxation in a fixed cell, 3 runs (57 atoms, 25 k-points): from 76 s (5 steps) to 2.2 min (7 steps) on 16 vCPUs (Intel Xeon), summing to 4.9 min.", "r²SCAN relaxation in a fixed cell (58 atoms, 25 k-points, 4 steps): 5 s on one H100 GPU.", "r²SCAN single point, 5 runs: from 2.2 min (57 atoms, 25 k-points, spin-polarised) to 4.9 min (57 atoms, 200 k-points) on 16 vCPUs (Intel Xeon), summing to 19 min.", "r²SCAN single point, 8 runs: from 12 s (29 atoms, 50 k-points) to 12 min (57 atoms, 25 k-points, spin-polarised) on 4 vCPUs (Intel Xeon), summing to 38 min.", "Together these used 9.1 vCPU-hours and 5 s of an H100.", "Its runs, timed or not, include those on the perfect crystal, but not any shared ones behind its element's energy."]}}